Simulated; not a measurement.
{"formula": "V6CrAl", "space_group": "Pm-3", "property": "optical response and colour of a metal", "method": {"name": "r²SCAN", "program": "dft", "known_error": "In our tests on 21 metals, its reflectance near 633 nm missed the measured one by 4 percentage points in the median, but by 19 to 28 in copper, TiN and AuAl₂, and in an earlier test by 38 in VN."}, "notes": ["The spectrum is that of independent particles, without local fields or spin–orbit coupling. The free electrons' damping isn't calculated, but taken as 0.1 eV. The transitions between bands are smeared by 0.1 eV, and their lifetimes, which would smooth peaks and dips, are left out.", "A reflectance is a flat surface's at normal incidence, and the colour is that of its mirror reflection in daylight. They and ε are means over polarisations. The film is free-standing and has that mean ε, and the sunlight is AM1.5G. The sphere is far smaller than the wavelength, and a value for a range is a mean over photon energy.", "These are the figures of the magnetic order that is given, and can change much with that order. The plasma energy and colour can be far off if the moments are false.", "The lowest plasmon is taken as the first energy at which ε₁ rises through zero with an ε₂ under 2, or under 5 if that zero is sharp. The strongest peak of energy loss can lie far higher. Over 8 eV ε₁ often grazes zero, so the plasmon can be many eV wide, and another zero could have counted. Its energy hasn't been tested against measurement.", "The remaining notes are on the crystal's structure and ground state.", "r²SCAN puts the magnetic metals Cr, Fe and Co too low in energy beside many of their compounds, so one that has been made can seem unstable, most of all where that element is among its competing phases.", "r²SCAN can give a metal moments that are too large, or that the real one lacks, and can choose the wrong order."], "values": {"unscreened_plasma_energy_of_free_electrons_eV": 2.71, "lowest_plasmon_eV": 20.24, "interband_onset_eV": null, "reflectance_percent": {"450 nm": 56, "550 nm": 62, "633 nm": 64, "650 nm": 65}, "permittivity_at_633_nm": {"ε1": -6.6, "ε2": 30}, "interband_ε2": {"0.5 eV": 105, "0.75 eV": 75, "1 eV": 67, "1.25 eV": 52, "1.5 eV": 43, "2 eV": 29, "3 eV": 21, "5 eV": 9.7}, "plasmonic_quality_−ε1/ε2_at_633_nm": 0.22, "colour_CIELAB": {"L*": 83, "a*": 0, "b*": 5, "C*": 5}, "sunlight_absorbed_by_an_opaque_piece_percent": 35, "daylight_through_a_10_nm_film_percent": 16, "absorption_of_a_small_sphere_in_water_um2_per_um3": {"400 to 700 nm": 11, "700 to 1350 nm": 3.1}, "mean_interband_ε2_from_800_to_2500_nm": 65}, "structure": {"cell": {"a": 4.744}, "sites": [["V", "6f", 0.2431, 0, 0.5], ["Cr", "1a", 0, 0, 0], ["Al", "1b", 0.5, 0.5, 0.5]], "relaxed_in": "r²SCAN", "starting_structure": "a calculated one from the Alexandria database"}, "ground_state": {"method": "r²SCAN", "program": "dft", "energy_above_hull_meV_per_atom": 64, "magnetic_order": "ferrimagnetic"}, "notes_on_the_results": {"notes": ["The mean ε₁ first rises through zero at 0.16 eV, but with an ε₂ of 380 that is too damped to count as a plasmon. The lowest zero that is sharp, or has little loss, is the plasmon at 20.24 eV.", "Up to 8 eV, the mean ε₂ of the transitions between bands has a local peak of 4.9 at 7.2 eV. It is already over 1 at 0.3 eV, the lowest energy that is looked at, so no onset is given. A clear window, in which it stays under 1 just above the plasmon, is looked for only where the plasmon lies under 5 eV.", "The absorption of a small sphere of it in water has no strong, clear peak between 0.5 and 5 eV, but rises to 44 μm² per μm³ by 5 eV. The sphere's plasmon needs ε₁ near −3.5 and a small ε₂."]}, "run_times": {"this_property": ["r²SCAN single point with independent-particle optics (8 atoms, 864 k-points, 118 bands, k·p interpolation between the k-points, spin-polarised): 95 s on 4 vCPUs (AMD EPYC)."]}}